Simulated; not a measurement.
{"formula": "BiIrSe", "space_group": "P2_13", "property": "point defect", "of": {"defect": "Cl on Se's site"}, "method": {"name": "DD-RSH-CAM supercell at one k-point, with the atoms held where r²SCAN left them after a search in PBEsol, and corrected for its size", "program": "VASP 6.6.1, with our DFT code for the band gap and the permittivities, and pydefect 0.10.1 for the correction", "known_error": "Seventeen donors' levels were 0.19 eV from measured ones on average, but the six deeper than 0.1 eV were 0.4 off and the worst 1.7."}, "notes": ["Charges from +1 to −1 were calculated, in a supercell of 48 atoms whose images lie 11.0 Å apart. There, at one mean-value k-point, away from Γ, VASP relaxed eight defect structures with PBEsol, and then, with r²SCAN, the best at each charge that the defect held. A relaxation stops, often at its first step in the second functional, once it is predicted to gain under 4 meV more in the first or 8 meV in the second, and that gain is counted. One that runs out of steps may have up to 50 meV left. The size correction (after Kumagai and Oba) uses a static permittivity of 27.", "Only the nearest neighbours are listed, so longer bonds may be left out.", "A shallow level's depth isn't the hybrid's own, since the model takes its mass and permittivity from the study in r²SCAN.", "The remaining notes are on the crystal's structure and ground state.", "Without spin–orbit coupling, the gap in r²SCAN of a compound of Pb, Bi or Po can be far wider than the real one, as it is in PbTe and Bi₂Te₃.", "With spin–orbit coupling a gap in r²SCAN is usually too narrow, so it needn't be nearer the real one than the gap without."], "caution": "Some of these results are doubtful; see the notes after them.", "values": {"host_band_gap_eV": 1.01, "stable_charges": [1, 0], "further_charges_may_be_stable": true, "transition_levels": [{"charges": "+1/0", "above_valence_band_eV": 1.01, "below_conduction_band_eV": 0.0, "kind": "shallow donor"}]}, "structure": {"cell": {"a": 6.345}, "sites": [["Bi", "4a", 0.3703, 0.3703, 0.3703], ["Ir", "4a", 0.0132, 0.0132, 0.0132], ["Se", "4a", 0.6208, 0.6208, 0.6208]], "relaxed_in": "r²SCAN", "starting_structure": "a calculated one from the Materials Project"}, "ground_state": {"method": "r²SCAN", "program": "our DFT code", "energy_above_hull_meV_per_atom": 0, "magnetic_order": "none"}, "notes_on_the_results": {"notes": ["VASP then ran DD-RSH-CAM on two of the defect's structures and on the perfect cell, with the atoms held. Those are the states that were stable in r²SCAN or might become so, and the hybrid hasn't tested any other charge. The valence-band top is the perfect cell's highest level, moved by r²SCAN's step from its k-point to the true top, and the gap of 1.0 eV is DD-RSH-CAM's by our DFT code. These values leave out spin–orbit coupling, which narrows the ground state's gap by 0.16 eV. DD-RSH-CAM's share of exact exchange falls from 100% at short range to 5% at long range, which is the inverse of the crystal's electronic permittivity, and is half way between at 0.4 Å. Where a band edge is made of d levels whose shell isn't full, DD-RSH-CAM's gap can be far too wide: by 1 to 3 eV in the monoxides from MnO to NiO (Liu et al., 2020, J. Phys.: Condens. Matter 32, 015502). In our tests it is 0.7 eV too wide in TiO₂, whose shell is empty, and in LiCoO₂, whose cobalt has no moment, it is 6.5 eV where HSE06 gives 4.2.", "As the Fermi level rises through the gap, the defect's charge goes from +1 to 0. (+1/0) is shallow: no deeper state of its electron was found, and a hydrogen-like model with a calculated band mass of 0.5 free-electron masses binds it by under 0.01 eV. No negative state was found to be stable in the gap.", "Counting from the valence-band top, the study from r²SCAN's energies, in HSE06's gap of 1.2 eV, has (+1/0) shallow, under 0.01 eV from the conduction-band bottom by a hydrogen-like model.", "At a charge of +1, it has 3 Ir at 2.58 to 2.65 Å and 1 Bi at 2.84 Å, where Se had 3 Ir at 2.57 Å and 1 Bi at 2.75 Å.", "In DD-RSH-CAM some of the charge is in a band at a charge of 0, so that state is left out.", "This method can miss carriers that trap themselves on low-spin Co in its oxides, so it may miss one on Ir here, and a shallow level may in truth be deep. At a charge of −1 the extra electrons spread widely from each of the search's usual starting structures that settled in PBEsol, whose conduction band lies too low. A DX centre isn't ruled out.", "These further numbers aren't settled. A state at a charge of 0 isn't counted, since some of the charge is in a band. If it is counted, then by DD-RSH-CAM's own states, at +1 and 0, (+1/0) lies 0.04 eV below the conduction-band bottom. The energy of so spread an electron depends on the cell. At its one k-point, the perfect crystal's lowest empty level lies 0.24 eV above the conduction-band bottom, and the electron gains up to 0.09 eV by exchange with itself."]}, "run_times": {"this_property": ["Our DFT code, r²SCAN DFPT permittivity and Born charges with their ground state (12 atoms, 5×5×5 k-mesh, further k-points of its own for the field's response): 38 s on 16 vCPUs (AMD EPYC).", "Our DFT code, RPA@r²SCAN dielectric matrix at one q-point with its ground state (12 atoms, 4 k-points, 1,066 empty bands, 150 eV screening cutoff): 32 s on 16 vCPUs (AMD EPYC).", "Our DFT code, DD-RSH-CAM single point, 2 runs (12 atoms, 54 k-points): 51 to 76 s each on 16 vCPUs (AMD EPYC).", "Our DFT code, DD-RSH-CAM's screened stand-in single point with band energies (12 atoms, 54 k-points, bands at 4 k-points): 2.2 min on 16 vCPUs (AMD EPYC).", "Our DFT code, HSE06 single point with band energies (12 atoms, 54 k-points, bands at 4 k-points): 85 s on 16 vCPUs (AMD EPYC).", "Our DFT code, HSE06 single point (12 atoms, 54 k-points): 32 s on 16 vCPUs (AMD EPYC).", "Our DFT code, r²SCAN single point with band energies (12 atoms, 5×5×5 k-mesh, bands at 4 k-points): 17 s on 4 vCPUs (AMD EPYC).", "Our DFT code, r²SCAN DFPT Γ-point phonons, permittivity and Born charges with their ground state (12 atoms, 5×5×5 k-mesh, further k-points of its own for the field's response): 78 s on 16 vCPUs (AMD EPYC).", "pydefect, finite-size charge corrections, 8 runs: 2 to 3 s each on 4 vCPUs, summing to 22 s.", "Its runs, timed or not, include those on the perfect crystal, and the semilocal search for the defect's structures."]}}